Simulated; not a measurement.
{"formula": "ScSb", "space_group": "Fm-3m", "property": "phonon-limited electrical resistivity", "method": {"name": "Harmonic phonons and their coupling to the electrons by linear response in r²SCAN, without spin–orbit coupling, and then the Boltzmann equation, whose result our own script scales to the converged plasma energy", "program": "dft", "known_error": "In our tests it gave 0.35 to 1.6 times the measured resistivities of 37 compounds, and typically 0.85 times."}, "notes": ["The mesh of phonons stands for a supercell 17 Å wide. The electrons' smearing of 0.4 eV, with which the phonons were calculated, can hide a weak charge-density wave. For the sums over the Fermi surface, the phonons and their coupling were interpolated onto a much denser mesh.", "The wire is a square one along an edge of the cubic cell, whose walls scatter every electron diffusely. Wires in other directions may differ: in our two tests on cubic metals, they gave up to 7% more in NiAl, and about twice as much in ReO₃.", "In our tests on 20 superconductors, λ in r²SCAN was typically 1.5 times the value inferred from experiment."], "caution": "Some of these results are doubtful; see the notes after them.", "values": {"resistivity_300K_microohm_cm": 17, "resistivity_rise_300K_percent_per_K": 0.37, "resistivity_77K_microohm_cm": 2.2, "resistivity_of_8nm_wire_along_best_of_three_axes_300K_microohm_cm": 64, "current_weighted_mean_free_path_300K_nm": 31, "drude_lifetime_300K_fs": 42, "electronic_thermal_conductivity_by_wiedemann_franz_300K_W_per_m_K": 44, "plasma_energy_eV": 2.6, "root_mean_square_fermi_speed_1e6_m_per_s": 0.69, "states_of_both_spins_at_fermi_level_per_eV_per_atom": 0.14, "electron_phonon_coupling_lambda": 0.1, "transport_electron_phonon_coupling": 0.1, "phonon_energy_below_which_half_of_the_transport_coupling_lies_meV": 25, "phonon_energy_below_which_half_of_the_resistivity_at_77K_lies_meV": 13}, "structure": {"cell": {"a": 5.859}, "sites": [["Sc", "4a", 0, 0, 0], ["Sb", "4b", 0.5, 0.5, 0.5]], "relaxed_in": "r²SCAN+rVV10", "starting_structure": "a measured one from the Crystallography Open Database"}, "ground_state": {"method": "r²SCAN+rVV10", "program": "dft", "energy_above_hull_meV_per_atom": 0, "magnetic_order": "none"}, "notes_on_the_results": {"notes": ["The values aren't for the structure given, but for the one to which it relaxes again in r²SCAN without dispersion forces, where its volume is 1.2% larger.", "In μΩ cm, the resistivity is 1207 times the transport coupling, λ_tr, over the square of the plasma energy in eV, times 0.94 for how fully 300 K excites the phonons, and times 0.99 for the rest: the current favours the states that scatter least, and the bands change within kT of the Fermi level. The rise with temperature and the value at 77 K are by Ziman's formula, which at 77 K lay 10 to 80% above the full Boltzmann equation in our tests.", "The mean free path isn't scaled to the converged plasma energy, and its convergence with the mesh for the Fermi surface wasn't checked. With an eighth of the points on the mesh for the Fermi surface, the resistivity comes out within 1%, and the wire's differs by 1%. The full mesh's density of states is within 3% of the converged one. The phonons' own mesh wasn't refined."]}, "run_times": {"this_property": ["r²SCAN single point (2 atoms, 6×6×6 k-mesh): 2 s on 4 vCPUs (AMD EPYC).", "r²SCAN relaxation, 2 runs (2 atoms): 5 s (12×12×12 k-mesh, 4 steps) and 6 s (16×16×16 k-mesh, 2 steps) on 4 vCPUs (AMD EPYC).", "r²SCAN DFPT electron–phonon coupling with its ground state, Boltzmann resistivity and Eliashberg equations (2 atoms, 12×12×12 k-mesh, 4×4×4 q-mesh, 28×28×28 fine k- and q-mesh): 92 s on 16 vCPUs (AMD EPYC).", "Together these used 25 vCPU-minutes."]}}